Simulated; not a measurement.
{"material": "amorphous SiO₂/largely crystalline HfO₂ with an oxide layer of 50% Nb and 50% Sn", "family": "dipole layers between amorphous silica and largely crystalline hafnia", "design": {"dopant": "Sn", "codopant": "Nb", "share": 50}, "added_cations_1e14_per_cm2": {"Nb": 3.63, "Sn": 3.63}, "method": "Learned potentials made this structure. NEP89 quenched the two films, and PET-MAD relaxed them, and then, with every mass set to 25 u, melted the middle of the stack at 5000 K, held it at 3200 K for 4.5 ps, cooled it to 1400 K in 9 ps and then to 100 K, and relaxed it. r²SCAN at 500 eV (PAW, Γ point, dipole correction) then relaxed it for up to 12 steps, towards 0.12 eV/Å. Atoms tagged 0 stayed where the potentials put them, and those tagged 2 moved as one body. The undoped stacks' and crystalline oxides' values were calculated beforehand in the DFT code, with the same PAW files. A threshold shift is the vacuum step of a blank, which is the same stack with a layer of HfO₂, less this stack's.", "check_against_measurements": "This method missed its check: for six elements, differences between mean shifts were 0.32 V off, where 0.25 was allowed and predicting no change gives 0.44. That supports a large change's direction, and not its size. The other quantities are unchecked. No measured shift was compared for Nb. No measured shift was compared for Sn.", "limits": "There is no silicon channel, gate metal or fixed charge, and the layer was put at the interface by hand. The potentials have no explicit long-range electrostatics. PET-MAD's energies favour large dipoles more than r²SCAN's do, so it probably exaggerates differences between layers. The slab's free faces can set its gap. The melt's height is fixed by an assumed volume for each oxide, which the added thickness mostly repeats.", "note": "This is one small glass. Its step scatters from glass to glass by 0.6 to 1.2 V, depending on the layer, so only the mean of many is a prediction. A state's shares are as the DFT code divides it among the atoms, and another division would give other shares.", "zero_of_the_shifts": "The blank only adds HfO₂ to HfO₂, which should shift nothing, yet its vacuum step lies 0.26 ± 0.05 V from that of the stack with no layer, for an unknown cause. So the zero of these shifts is unsure by about that much, and those from the blank were mostly more negative than the measured ones. This layer's mean shift is negative from the blank and positive from the stack with no layer, so the calculation doesn't show which way it moves a threshold.", "threshold_shift_of_all_cells_V": {"mean": -0.095, "standard_error": 0.073, "cells": 119, "mean_from_the_stack_with_no_layer": 0.182}, "r2SCAN": {"vacuum_step_hafnia_less_silica_eV": -1.944, "slab_gap_eV": 1.546, "highest_filled_state_shares": {"O": 0.96, "Si": 0.03, "Hf": 0.0, "Sn": 0.01, "Nb": 0.0}, "lowest_empty_state_shares": {"O": 0.47, "Si": 0.02, "Hf": 0.02, "Sn": 0.4, "Nb": 0.09}, "threshold_shift_V": 0.103, "largest_force_left_eV_per_angstrom": 0.675, "dopants": {"Nb": {"effective_coordination_number": 4.77, "oxygen_bond_angstrom": 1.925, "share_of_its_oxygens_on_Si": 0.28, "share_of_its_oxygens_on_Hf": 0.44}, "Sn": {"effective_coordination_number": 4.3, "oxygen_bond_angstrom": 1.99, "share_of_its_oxygens_on_Si": 0.47, "share_of_its_oxygens_on_Hf": 0.29}}, "Si_O_Si_bridges": 41, "oxygens_on_one_Si": 14, "O_O_bonds": 0}, "structure_from_the_learned_potentials": {"cell_angstrom": [10.5, 10.5, 30.0], "elements": "O Si O Si O O Si Si O Si O Si O O O O Si O O O O Si Si O O O Si O O O O O Si O O O O Si O O O O Si O O Si Si Si O O O Si O O Si O O O O O O Si Si O O O O O Si Si Si Si O Hf O O Hf O O O Hf Hf O O O Hf O Hf O Hf O O Hf O O O O Hf O O O O O Hf Hf O O Hf Hf O O Hf Hf O Hf O O Hf O O O O O O O O Hf O Hf O Hf O O O O O O Hf O O O Hf Hf Hf O O O O O Sn O O O Sn O Nb O Nb O Nb O Sn O O O Nb Sn O O O", "tags": "00111000011111000101011110011001010101110110101111110011011000000000001111222222211212111121222212111111212122222222212111122221112212121111211111111111111111111111111111", "positions_angstrom": [[10.264, 2.8, 5.601], [2.263, 7.018, 7.146], [2.59, 4.437, 13.366], [6.549, 0.351, 12.59], [3.89, 7.413, 10.845], [3.798, 2.827, 8.39], [10.419, 5.594, 7.641], [8.931, 3.667, 6.11], [3.517, 6.931, 6.142], [5.336, 6.399, 13.786], [5.403, 1.922, 9.97], [4.366, 3.225, 9.826], [7.868, 4.15, 11.687], [3.915, 10.088, 10.305], [2.628, 7.058, 8.726], [5.298, 7.05, 7.966], [6.586, 6.3, 8.558], [7.538, 10.046, 13.617], [7.691, 7.498, 8.624], [9.245, 6.744, 10.797], [1.378, 5.684, 6.962], [0.501, 1.586, 12.244], [3.15, 8.868, 11.097], [8.939, 2.47, 10.03], [0.513, 0.607, 10.947], [4.754, 1.205, 6.449], [3.985, 2.627, 6.786], [6.359, 10.164, 11.098], [1.195, 0.924, 13.549], [5.816, 10.239, 8.42], [1.142, 0.468, 6.231], [5.848, 7.957, 13.608], [9.658, 3.0, 8.671], [3.02, 9.213, 12.668], [2.437, 2.69, 6.238], [7.456, 2.597, 20.422], [10.167, 6.987, 8.418], [6.995, 5.504, 11.694], [4.33, 4.915, 9.57], [5.303, 2.525, 18.676], [7.506, 3.908, 5.324], [1.598, 8.686, 10.688], [5.373, 0.255, 9.94], [3.308, 9.922, 7.541], [9.488, 2.065, 12.563], [5.055, 7.336, 6.379], [0.495, 9.732, 10.123], [9.1, 7.608, 9.459], [6.644, 5.822, 10.128], [7.072, 1.81, 12.151], [9.5, 9.127, 9.883], [2.372, 4.005, 11.823], [1.452, 8.335, 6.637], [1.031, 9.946, 8.638], [3.29, 6.163, 9.966], [3.593, 3.119, 11.222], [5.306, 8.948, 6.155], [2.198, 5.351, 10.889], [5.544, 5.419, 12.486], [5.923, 6.235, 5.514], [10.247, 4.506, 8.823], [1.723, 9.815, 7.216], [6.281, 4.722, 6.085], [6.855, 5.044, 7.574], [4.933, 3.802, 6.157], [8.547, 2.899, 7.493], [9.44, 5.187, 6.42], [0.447, 2.175, 8.086], [0.943, 2.064, 6.516], [4.836, 10.209, 7.114], [1.924, 0.723, 17.236], [8.345, 2.625, 11.572], [0.307, 5.99, 13.39], [0.598, 9.254, 19.436], [0.62, 6.426, 24.613], [0.615, 8.868, 24.675], [9.37, 2.48, 24.252], [2.366, 6.475, 22.654], [4.116, 6.425, 24.611], [2.367, 1.228, 22.67], [2.366, 7.721, 24.243], [4.023, 4.006, 19.441], [3.325, 1.316, 16.804], [9.366, 9.2, 22.861], [5.732, 5.182, 19.072], [5.869, 2.48, 24.252], [0.714, 7.837, 20.857], [5.731, 1.333, 20.457], [0.636, 0.037, 21.033], [2.503, 6.794, 20.484], [5.864, 6.479, 22.654], [4.112, 2.66, 20.914], [0.619, 5.063, 23.136], [2.367, 3.946, 22.855], [7.618, 8.868, 24.676], [0.618, 3.625, 24.671], [7.646, 0.08, 20.959], [9.367, 7.724, 24.245], [2.326, 2.854, 19.08], [4.198, 7.787, 20.473], [7.59, 7.886, 20.823], [9.119, 7.848, 14.801], [4.047, 0.173, 21.021], [9.374, 6.755, 20.556], [4.117, 10.314, 23.152], [9.444, 0.269, 18.969], [9.37, 6.476, 22.658], [0.67, 4.055, 19.486], [7.618, 10.316, 23.155], [5.869, 3.95, 22.857], [7.619, 1.183, 24.629], [2.368, 2.478, 24.253], [0.617, 10.315, 23.153], [9.371, 3.946, 22.853], [7.621, 5.062, 23.134], [0.621, 1.181, 24.629], [4.115, 8.866, 24.673], [9.262, 1.577, 20.562], [4.119, 1.18, 24.628], [6.492, 7.623, 18.624], [4.104, 5.319, 21.05], [2.002, 8.006, 18.624], [2.366, 5.311, 19.126], [5.868, 9.204, 22.865], [7.621, 3.625, 24.667], [5.868, 1.232, 22.67], [5.867, 7.722, 24.243], [9.478, 2.932, 18.966], [7.601, 9.256, 19.222], [0.578, 2.578, 20.896], [4.117, 5.062, 23.136], [2.366, 9.201, 22.862], [7.693, 5.318, 20.883], [9.368, 1.227, 22.672], [1.424, 9.81, 16.506], [7.616, 6.428, 24.607], [0.602, 1.674, 16.995], [2.393, 1.412, 20.572], [0.588, 5.307, 21.06], [6.012, 0.032, 18.907], [4.117, 3.623, 24.669], [7.816, 4.232, 19.076], [2.655, 7.767, 16.722], [5.858, 6.728, 20.472], [7.699, 6.479, 12.783], [5.163, 0.405, 13.435], [9.422, 8.211, 19.058], [3.725, 6.775, 13.951], [9.518, 0.015, 15.327], [9.477, 7.273, 12.707], [4.224, 6.61, 17.268], [8.041, 2.17, 16.85], [6.688, 7.994, 16.109], [4.371, 9.188, 14.056], [1.645, 7.993, 14.815], [9.288, 0.972, 17.052], [10.297, 9.043, 12.745], [7.919, 9.095, 15.248], [8.061, 9.822, 17.129], [6.089, 6.389, 17.024], [7.412, 5.089, 17.28], [5.378, 1.117, 17.08], [5.803, 5.748, 15.186], [1.908, 5.839, 16.068], [3.978, 9.076, 15.942], [1.946, 6.016, 14.266], [0.672, 9.71, 14.416], [9.524, 5.406, 19.053], [1.949, 0.272, 18.836], [1.139, 2.995, 11.751]]}, "structure_after_r2SCAN": {"cell_angstrom": [10.5, 10.5, 30.0], "elements": "O Si O Si O O Si Si O Si O Si O O O O Si O O O O Si Si O O O Si O O O O O Si O O O O Si O O O O Si O O Si Si Si O O O Si O O Si O O O O O O Si Si O O O O O Si Si Si Si O Hf O O Hf O O O Hf Hf O O O Hf O Hf O Hf O O Hf O O O O Hf O O O O O Hf Hf O O Hf Hf O O Hf Hf O Hf O O Hf O O O O O O O O Hf O Hf O Hf O O O O O O Hf O O O Hf Hf Hf O O O O O Sn O O O Sn O Nb O Nb O Nb O Sn O O O Nb Sn O O O", "tags": "00111000011111000101011110011001010101110110101111110011011000000000001111222222211212111121222212111111212122222222212111122221112212121111211111111111111111111111111111", "positions_angstrom": [[10.264, 2.8, 5.601], [2.263, 7.018, 7.146], [2.478, 4.326, 13.366], [6.618, 0.384, 12.55], [3.909, 7.5, 10.81], [3.798, 2.827, 8.39], [10.419, 5.594, 7.641], [8.931, 3.667, 6.11], [3.517, 6.931, 6.142], [5.212, 6.443, 13.51], [5.441, 1.978, 9.958], [4.382, 3.268, 9.804], [7.941, 4.191, 11.713], [3.866, 10.179, 10.233], [2.628, 7.058, 8.726], [5.298, 7.05, 7.966], [6.586, 6.3, 8.558], [7.679, 9.937, 13.357], [7.691, 7.498, 8.624], [9.22, 6.746, 10.774], [1.378, 5.684, 6.962], [0.526, 1.672, 12.123], [3.148, 8.946, 11.033], [8.944, 2.47, 10.033], [0.471, 0.637, 10.89], [4.754, 1.205, 6.449], [3.985, 2.627, 6.786], [6.252, 10.213, 11.112], [1.284, 1.045, 13.415], [5.816, 10.239, 8.42], [1.142, 0.468, 6.231], [5.695, 7.974, 13.215], [9.658, 3.0, 8.671], [3.035, 9.416, 12.598], [2.437, 2.69, 6.238], [7.345, 2.879, 20.078], [10.167, 6.987, 8.418], [7.05, 5.524, 11.66], [4.34, 4.953, 9.559], [5.276, 2.927, 18.223], [7.506, 3.908, 5.324], [1.587, 8.71, 10.698], [5.341, 0.321, 9.899], [3.308, 9.922, 7.541], [9.544, 2.146, 12.577], [5.055, 7.336, 6.379], [0.476, 9.739, 10.106], [9.097, 7.616, 9.432], [6.682, 5.799, 10.104], [7.135, 1.839, 12.147], [9.484, 9.13, 9.879], [2.376, 4.018, 11.771], [1.452, 8.335, 6.637], [1.031, 9.946, 8.638], [3.321, 6.214, 9.963], [3.627, 3.154, 11.216], [5.306, 8.948, 6.155], [2.258, 5.427, 10.944], [5.549, 5.375, 12.342], [5.923, 6.235, 5.514], [10.247, 4.506, 8.823], [1.723, 9.815, 7.216], [6.281, 4.722, 6.085], [6.855, 5.044, 7.574], [4.933, 3.802, 6.157], [8.547, 2.899, 7.493], [9.44, 5.187, 6.42], [0.447, 2.175, 8.086], [0.943, 2.064, 6.516], [4.836, 10.209, 7.114], [1.901, 0.99, 16.857], [8.396, 2.672, 11.567], [0.257, 6.021, 13.272], [0.481, 9.521, 19.058], [0.478, 6.719, 24.201], [0.473, 9.161, 24.263], [9.227, 2.773, 23.84], [2.224, 6.768, 22.242], [3.973, 6.718, 24.2], [2.225, 1.521, 22.258], [2.224, 8.014, 23.832], [3.867, 4.383, 18.989], [3.405, 1.522, 16.408], [9.224, 9.493, 22.45], [5.672, 5.454, 18.74], [5.727, 2.773, 23.84], [0.561, 8.144, 20.493], [5.592, 1.659, 20.133], [0.5, 0.358, 20.604], [2.346, 7.082, 20.126], [5.721, 6.772, 22.242], [4.011, 2.984, 20.427], [0.477, 5.356, 22.724], [2.225, 4.239, 22.443], [7.476, 9.161, 24.265], [0.475, 3.918, 24.259], [7.495, 0.359, 20.518], [9.224, 8.017, 23.833], [2.224, 3.127, 18.623], [4.043, 8.085, 20.103], [7.454, 8.159, 20.463], [9.309, 7.966, 14.794], [3.934, 0.498, 20.584], [9.245, 7.005, 20.178], [3.975, 10.608, 22.741], [9.386, 0.529, 18.541], [9.228, 6.769, 22.246], [0.516, 4.35, 18.993], [7.476, 10.609, 22.743], [5.726, 4.244, 22.445], [7.476, 1.476, 24.218], [2.225, 2.771, 23.841], [0.475, 10.608, 22.741], [9.229, 4.239, 22.441], [7.478, 5.355, 22.722], [0.478, 1.474, 24.217], [3.973, 9.159, 24.261], [9.129, 1.834, 20.142], [3.976, 1.473, 24.216], [6.325, 7.924, 18.258], [3.947, 5.614, 20.618], [1.868, 8.25, 18.295], [2.178, 5.59, 18.744], [5.726, 9.497, 22.453], [7.478, 3.918, 24.255], [5.726, 1.525, 22.258], [5.724, 8.015, 23.832], [9.205, 3.067, 18.304], [7.474, 9.469, 18.877], [0.377, 2.888, 20.362], [3.975, 5.355, 22.724], [2.224, 9.494, 22.45], [7.568, 5.608, 20.514], [9.226, 1.52, 22.26], [1.544, 10.059, 16.118], [7.473, 6.721, 24.196], [0.5, 1.856, 16.655], [2.274, 1.719, 20.156], [0.445, 5.582, 20.619], [5.891, 0.382, 18.445], [3.974, 3.916, 24.257], [7.633, 4.498, 18.743], [2.638, 7.876, 16.485], [5.7, 7.029, 20.118], [7.687, 6.514, 12.793], [5.395, 0.467, 13.65], [9.286, 8.48, 18.695], [3.6, 6.736, 13.674], [9.542, 0.256, 15.186], [9.453, 7.338, 12.638], [4.128, 6.647, 17.056], [7.289, 1.983, 16.34], [6.692, 8.122, 15.717], [4.421, 9.248, 13.928], [1.677, 8.062, 14.64], [9.052, 1.287, 16.74], [10.282, 9.113, 12.624], [8.043, 9.195, 15.066], [7.978, 10.05, 16.864], [5.998, 6.574, 16.718], [7.322, 5.274, 16.913], [5.354, 1.489, 16.892], [5.649, 5.882, 14.964], [1.826, 5.93, 15.947], [4.074, 9.169, 15.827], [1.886, 5.984, 14.136], [0.762, 9.804, 14.185], [9.365, 5.612, 18.672], [1.916, 0.53, 18.446], [1.126, 3.052, 11.531]]}, "run_times": ["melt and quench of 2 cells with the learned potential PET-MAD, 64 runs (170 atoms): 2,131 to 8,545 s each on 4 vCPUs (AMD EPYC, Intel Xeon).", "r²SCAN relaxation, 128 runs (170 atoms): 104 to 881 s each on 16 vCPUs (AMD EPYC, Intel Xeon).", "HSE06 single point, 3 runs (170 atoms): 659 to 1,040 s each on 16 vCPUs (AMD EPYC, Intel Xeon)."]}